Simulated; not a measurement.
{"what": "The passage of one Ag atom through monolayer 1T-TiS₂ with no defect.", "series": ["Metals through monolayer 1T-TiS₂ with no defect (the metal changes)", "Ag through openings in monolayer 1T-TiS₂ (the opening changes)", "Ag through sheets with no defect (the sheet changes)"], "method": "Plane-wave PAW DFT in our DFT code, with a smooth cutoff about 420 eV, Gaussian smearing of 0.05 eV, a dipole correction and a search for lower electronic states at each minimum and top. Structures, and every value that names no other method, are from r²SCAN+rVV10 on a shifted 2×2 k-mesh, at its own lattice constant. The values of HSE06+rVV10, rev-vdW-DF2, RPBE are single points at those structures, and not their own minima or saddles. HSE06's rVV10 has our DFT code's own fitted damping. RPBE has no dispersion. Each value under energies includes the change that r²SCAN+rVV10 gave on a shifted 4×4 k-mesh. The periodic cell is neutral, with one guest, and the sheet free-standing, with no substrate, metal film or field. Energies are static, with no zero-point or thermal terms, and with collinear spin and no spin–orbit coupling.", "search": "The learned potential PET-MAD-S 1.6 proposed the structures: it dropped the atom on up to ten spots of each face (or of one, where they're alike) and put it at 16 random places in the sheet, all within 2.3 Å of the cell's middle, and relaxed 11 ways through, of which 1 had its minima relaxed in DFT. The minima and tops given here were then relaxed in r²SCAN+rVV10, with every atom free and the cell fixed, the tops by a climbing elastic band. The atom was also dropped on any of the usual sites that those lacked in r²SCAN+rVV10 itself. The path is the lowest over all those hops, which may be joined through copies by symmetry. Hops that looked far lower than the highest weren't climbed. No path was tried on which the atom stays behind in place of one of the sheet's, so a lower route may exist. The landings and the path were chosen on the coarser k-mesh. In choosing the deepest minimum, one more within 0.15 eV of the lowest was also compared on the finer one.", "lab_check": "The barriers are unchecked, as we found no measured one for a metal's passage through a known opening. Against related measurements, mostly on supported sheets or bulk crystals, r²SCAN+rVV10 missed two of our marks. Taking a top under the free atom's energy plus 0.3 eV as passable, it gave 4 of 5 reported outcomes (3 of them inferred with DFT's help), but not the only one that was blocked, Au at bilayer silica. For K on graphene it gave a binding 46% (0.46 eV) stronger, and a height just over 7% lower, than those on graphite, against marks of 25% and 7%. It met our marks on 6 bond lengths in graphene's holes (1.2% off on average; 4 are EXAFS fits of N-doped carbon powders) and on adatoms' sites and magnetism (5 of 6 right, but not Co's site).", "known_errors": "The search can miss a lower path or minimum. A second one, with other random starts and twice the effort, moved 5 of 58 random cases' barriers by over 0.1 eV: one down by 0.4 eV (53%), and four up by 8 to 14%. Another learned potential led DFT to a barrier over 0.1 eV lower in 2 of 27 (by 4 to 5%), and to such a deeper minimum in 1 of 28 (by 7% of its binding). Cells about twice as large moved 10 barriers by 0.05 eV on average (1.5% of their mean, but 45% of the smallest), and their binding energies by up to 7%, though the cases that depend most on the k-mesh weren't among them. In 4 cases VASP, on the same structures, differed by up to 0.02 eV in the barrier (at most 8%) and up to 0.13 eV in the binding energy (29% of that one).", "definitions": "A minimum counts if the guest has pulled none of the sheet's atoms from its place, or else only where no other was found. A landing is the lowest such one that an atom dropped from that side relaxed into, which can lie within the sheet, or at which the proposed paths stopped at over 1.9 Å from the middle on that side, if the way from there has the same top. A barrier is the path's top over that landing, so it leaves out the energy to get away again afterwards. The binding energy is the free atom's and the empty sheet's, less that of the deepest minimum that counts, which needn't lie on the path. A height is over the sheet's middle plane, as that lies about the atom. The solid metal is fcc Ag.", "empty_sheet": {"cell": "Ti16S32", "unstrained_lattice_constant_A": 3.411, "faces_are_alike": true, "widest_straight_channel_radius_to_the_nuclei_A": 1.14, "cell_moment_muB": {"r²SCAN+rVV10": 0.0, "HSE06+rVV10": 0.0, "rev-vdW-DF2": 0.0, "RPBE": 0.0}, "work_function_of_the_upper_face_eV": 5.98}, "free_atom_moment_muB": {"r²SCAN+rVV10": 1.0, "HSE06+rVV10": 1.0, "rev-vdW-DF2": 1.0, "RPBE": 1.0}, "energies": {"barrier_from_above_eV": {"r²SCAN+rVV10": 2.87, "HSE06+rVV10": 2.85, "rev-vdW-DF2": 2.69, "RPBE": 2.82}, "binding_energy_eV": {"r²SCAN+rVV10": 2.16, "HSE06+rVV10": 1.88, "rev-vdW-DF2": 1.88, "RPBE": 1.3}, "top_over_the_free_atom_eV": {"r²SCAN+rVV10": 0.71, "HSE06+rVV10": 0.98, "rev-vdW-DF2": 0.81, "RPBE": 1.51}, "deepest_minimum_over_the_solid_metal_eV": {"r²SCAN+rVV10": 1.01}, "top_over_the_solid_metal_eV": {"r²SCAN+rVV10": 3.87}}, "agreement": {"barrier_from_above": "The 4 functionals span 0.18 eV (6% of r²SCAN+rVV10's value), and agree on the sign.", "binding_energy": "The 4 functionals span 0.86 eV (40% of r²SCAN+rVV10's value), and agree on the sign.", "top_over_the_free_atom": "The 4 functionals span 0.80 eV (113% of r²SCAN+rVV10's value), and agree on the sign."}, "rates": {"about": "log₁₀ of the passages a second of an atom at the upper landing, by Arrhenius's law with an assumed, and not calculated, attempt frequency of 10¹³ per second. It leaves out getting away on the far side, and the atom's leaving by easier ways.", "at_100_C": {"r²SCAN+rVV10": -25.8, "HSE06+rVV10": -25.5, "rev-vdW-DF2": -23.3, "RPBE": -25.1, "spread_in_decades": 2.4}, "at_400_C": {"r²SCAN+rVV10": -8.5, "HSE06+rVV10": -8.3, "rev-vdW-DF2": -7.1, "RPBE": -8.1, "spread_in_decades": 1.3}}, "landing_from_above": {"height_A": 2.99, "nearest_neighbours_A": {"S": [2.53, 2.53, 2.53], "Ti": [3.05]}, "guest_hirshfeld_moment_muB": 0.0, "guest_bader_charge_e": 0.56, "largest_move_of_a_sheet_atom_A": 0.12, "cell_moment_muB": {"r²SCAN+rVV10": 0.0, "HSE06+rVV10": 0.0, "rev-vdW-DF2": 0.0, "RPBE": 0.0}, "work_function_of_the_upper_face_eV": 5.16}, "top_of_the_path": {"height_A": -0.18, "nearest_neighbours_A": {"S": [2.38, 2.64], "Ti": [2.48, 2.64, 2.71]}, "guest_hirshfeld_moment_muB": 0.01, "guest_bader_charge_e": 0.27, "sheet_bonds_opened": ["S–Ti from 2.45 to 4.69 Å", "S–Ti from 2.45 to 3.59 Å", "S–Ti from 2.39 to 3.77 Å"], "largest_move_of_a_sheet_atom_A": 1.24, "cell_moment_muB": {"r²SCAN+rVV10": 0.98, "HSE06+rVV10": 1.0, "rev-vdW-DF2": 0.0, "RPBE": 0.27}, "work_function_of_the_upper_face_eV": 5.66, "energy_of_bending_the_sheet_alone_eV": 3.2}, "path": {"about": "From above to below, in r²SCAN+rVV10, without the finer mesh. Energies count from the landing from above, and the images' include the smearing's entropy.", "steps": [{"minimum_eV": 0.0, "height_A": 2.99, "nearest_neighbours_A": {"S": [2.53, 2.53, 2.53], "Ti": [3.05]}}, {"hop": "not climbed, as it looked far lower than the highest"}, {"minimum_eV": 0.1, "height_A": 3.01, "nearest_neighbours_A": {"S": [2.55, 2.55, 2.55]}}, {"hop": "climbed", "top_eV": 2.9, "images_height_A": [3.01, 2.46, 1.7, 0.8, -0.18, -1.4, -2.1, -2.65, -2.99], "images_eV": [0.1, 0.63, 1.7, 2.43, 2.91, 2.12, 1.34, 0.42, 0.0], "images_cell_moment_muB": [0, 0, 0, 0, 0, 0, 0, 0, 0]}, {"minimum_eV": 0.0, "height_A": -2.99, "nearest_neighbours_A": {"S": [2.53, 2.53, 2.53], "Ti": [3.05]}}]}, "structures": {"about": "Cartesian positions in Å, from r²SCAN+rVV10, of the guest and of 24 of the sheet's atoms about its way.", "cell": [[13.645, 0.0, 0.0], [-6.822, 11.817, 0.0], [0.0, 0.0, 17.0]], "empty": ["Ti -0.84 1.50 0.00", "S 0.86 0.50 1.41", "S -0.86 -0.50 -1.41", "Ti -2.57 4.41 0.00", "S -0.86 3.44 1.41", "S -2.55 2.47 -1.41", "Ti 0.84 -1.50 0.00", "S 2.55 -2.47 1.41", "S 0.86 -3.44 -1.41", "Ti 2.54 1.45 0.00", "S 4.26 0.49 1.41", "S 2.56 -0.49 -1.41", "Ti 0.87 4.46 0.00", "S 2.56 3.45 1.41", "S 0.85 2.45 -1.41", "Ti 4.28 -1.45 0.00", "S -4.27 -2.47 1.41", "Ti -4.28 1.45 0.00", "S -2.56 0.49 1.41", "S -4.26 -0.49 -1.41", "Ti -0.87 -4.46 0.00", "Ti -2.54 -1.45 0.00", "S -0.85 -2.45 1.41", "S -2.56 -3.45 -1.41"], "landing_from_above": ["Ag 0.85 -1.48 2.94", "Ti -0.88 1.51 -0.02", "S 0.85 0.54 1.41", "S -0.86 -0.49 -1.42", "Ti -2.56 4.43 0.01", "S -0.85 3.45 1.41", "S -2.57 2.46 -1.40", "Ti 0.85 -1.48 -0.11", "S 2.60 -2.48 1.41", "S 0.86 -3.46 -1.41", "Ti 2.59 1.51 -0.01", "S 4.25 0.49 1.42", "S 2.57 -0.49 -1.42", "Ti 0.85 4.45 -0.02", "S 2.55 3.46 1.41", "S 0.86 2.45 -1.40", "Ti 4.30 -1.46 -0.02", "S -4.27 -2.46 1.41", "Ti -4.28 1.49 0.04", "S -2.56 0.49 1.41", "S -4.27 -0.48 -1.40", "Ti -0.86 -4.48 -0.01", "Ti -2.61 -1.46 -0.02", "S -0.89 -2.48 1.40", "S -2.55 -3.45 -1.40"], "top_of_the_path": ["Ag -0.98 0.04 -0.21", "Ti -0.83 2.19 1.04", "S 0.81 0.64 1.76", "S -0.85 -1.13 -2.28", "Ti -2.62 4.65 0.22", "S -0.84 4.11 2.06", "S -2.34 2.52 -0.90", "Ti 0.82 -1.89 -0.78", "S 2.34 -2.43 1.09", "S 0.96 -3.87 -1.84", "Ti 2.42 1.49 0.30", "S 4.26 0.41 1.47", "S 2.51 -0.32 -1.42", "Ti 0.92 4.64 0.23", "S 2.63 3.55 1.61", "S 0.65 2.53 -0.90", "Ti 4.21 -1.43 -0.08", "S -4.05 -2.45 1.07", "Ti -4.11 1.50 0.31", "S -2.52 0.72 1.83", "S -4.22 -0.32 -1.44", "Ti -0.85 -4.73 -0.23", "Ti -2.60 -1.96 -0.83", "S -0.88 -2.49 0.79", "S -2.66 -3.92 -1.88"]}, "run_times": ["relaxation with r²SCAN+rVV10 in our DFT code (3 atoms): 6 s on 8 vCPUs (AMD EPYC).", "starting structures, relaxed by the learned potential PET-MAD-S 1.6 (48 atoms): 31 s on 4 vCPUs (AMD EPYC).", "r²SCAN+rVV10 relaxations in our DFT code, with searches for lower electronic states, 6 runs (48 to 49 atoms): 81 to 225 s each on 16 vCPUs (AMD EPYC).", "a search for resting places and paths, by the learned potential PET-MAD-S 1.6 (49 atoms): 766 s on 8 vCPUs (AMD EPYC).", "r²SCAN+rVV10 climbing elastic band in our DFT code, with a search for lower electronic states at its top (49 atoms): 423 s on 16 vCPUs (AMD EPYC).", "single points in our DFT code, with searches for lower electronic states, by r²SCAN+rVV10, rev-vdW-DF2, RPBE, 5 runs (1 to 49 atoms): 34 to 674 s each on 16 vCPUs (AMD EPYC, Intel Xeon 6975P-C).", "HSE06+rVV10 single point in our DFT code, started from r²SCAN+rVV10's, with searches for lower electronic states, 4 runs (1 to 49 atoms): 17 to 78 s each on one H200.", "single points in our DFT code, with searches for lower electronic states, by r²SCAN+rVV10 (48 atoms): 138 s on 16 vCPUs (AMD EPYC).", "r²SCAN+rVV10 relaxation of the solid metal in our DFT code (1 atoms): 7 s on 8 vCPUs (AMD EPYC)."]}